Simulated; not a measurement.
{"title": "Infrared bands before and after a step. H(g) + Cl* → HCl(g), at a surface Si atom on Cl-covered Si(001)-2×1", "sort": "abstraction by a radical", "process": "epitaxy on Si from the vapour, or its doping, pretreatment or contamination", "equation": "H(g) + Cl* → HCl(g)", "surface": "Cl-covered Si(001)-2×1: rows of dimers, eight to a cell. Each dangling bond bears Cl. The site is a surface Si atom. In the equation, * marks a group on the surface.", "molecules": ["atomic hydrogen"], "series": [{"series": "abstraction by a radical, as the reaction changes (crystal: Si; face: (001)-2×1; cover of the other sites: Cl; at a surface Si atom)", "what_changes": "the reaction", "here": "H(g) + Cl* → HCl(g)"}, {"series": "abstraction by a radical, as the crystal changes (reaction: H(g) + Cl* → HCl(g); face: (001)-2×1; cover of the other sites: Cl)", "what_changes": "the crystal", "here": "Si, at a surface Si atom"}, {"series": "abstraction by a radical, as the crystal changes (reaction: H(g) + Cl* → HCl(g); face: (001)-2×1; cover of the other sites: Cl; strain: that of growth on Si; at a surface Si atom)", "what_changes": "the crystal", "here": "Si"}, {"series": "abstraction by a radical, as the face changes (reaction: H(g) + Cl* → HCl(g); crystal: Si; cover of the other sites: Cl)", "what_changes": "the face", "here": "(001)-2×1, at a surface Si atom"}, {"series": "abstraction by a radical, as the site's atoms change (reaction: H(g) + Cl* → HCl(g); crystal: Si; face: (001)-2×1; cover of the other sites: Cl)", "what_changes": "the site's atoms", "here": "at a surface Si atom"}, {"series": "abstraction by a radical, as the strain changes (reaction: H(g) + Cl* → HCl(g); crystal: Si; face: (001)-2×1; cover of the other sites: Cl; at a surface Si atom)", "what_changes": "the strain", "here": "none"}, {"series": "abstraction by a radical, as a guest atom changes (reaction: H(g) + Cl* → HCl(g); crystal: Si; face: (001)-2×1; cover of the other sites: Cl; at a surface Si atom)", "what_changes": "a guest atom", "here": "none"}], "method": {"structures": "The slab has 7 atomic layers, and was built at the bulk's r²SCAN+rVV10 lattice constants. Its lowest two layers are held, as is the underside's ending of H. The top's reconstruction and cover were chosen, and weren't tested against others. A learned potential (or in a few steps a rule) proposed the step's product, and r²SCAN+rVV10 in our DFT code relaxed it and the surface before the step. Lower forms may exist. The periodic cell is 15.37 by 15.37 Å at 90°, with about 10 Å of vacuum along z. For this record each method relaxed all but the 64 held atoms again, in that same cell, by our quasi-Newton optimiser on VASP's forces, to 0.015 eV/Å unless a doubt says otherwise.", "dft": "Plane-wave PAW DFT in VASP 6.6.1, with a cutoff of 520 eV, the single k-point (0.25, 0.25), Gaussian smearing of 0.02 eV, a dipole correction, and no spin unless a note says so. A value is r²SCAN+rVV10's unless it names another method.", "vibrations": "Each method's force constants are from central differences of its forces, at ±0.03 Å, or ±0.015 Å for an H on C, N, O, F or another H. Only the atoms whose positions are listed move: the added and the reacting groups, some other groups whose bond to H the step stretches, shortens or turns, and some of the atoms that hold them. The others are held in place, and atoms that a translation of the slab relates share their constants.", "bands": "A band gathers nearby modes with one assignment, and gives their summed intensity and their mean wavenumber, weighted by the intensities of r²SCAN+rVV10's modes. Another method's modes, and those with every moving H replaced by D, are matched by overlap, and left out where that is poor. Modes under 300 cm⁻¹ aren't given, nor the slab's own, nor most that are dark because like groups move out of phase. A band's coupling is the kinetic energy that the held neighbours would have as free masses, as a share of its own. It's stated from 4%, where the band is less sure, and the band is left out from 8%, or from 30% for a ligand's own motion. Some that are given still lie among the slab's own phonons, and would mix with them.", "assignments": "Our code makes the assignments, by each bond's share of the potential energy and the bends' kinetic energies. Shares are rough for bends, and for bonds in a ring or a bridge, so a name with a share under half is unsure too. “On” lists a group's bonded neighbours, and a dash says nothing of a bond's order. A force constant is the Cartesian one between the bond's two atoms, along the bond, and not a valence one.", "intensities": "An intensity is the usual double-harmonic one, per mole of cells, for only the named directions of the field. The normal one is from the slope of the whole cell's dipole, so it includes the slab's screening, and is that for a field in the vacuum. That slope is found from the forces in fields of ±0.1 V/Å. The in-plane one sums both directions, from PBEsol's Born charges by perturbation theory, with no dipole correction. These are rough on so few k-points, and what their sum misses zero by is taken off the slab's own heavy atoms. "}, "known_errors": ["Against 31 measured bands of groups on semiconductors, r²SCAN+rVV10's wavenumbers (with anharmonicity for stretches of H, and otherwise harmonic) are a median 0.6% off, or 12 cm⁻¹, with 12 too high. 30 are within 6%, and the worst is 7% off. Of 23 differences of 20 cm⁻¹ or more between like bands, 23 have the right sign, and their median error is 30%. That passed our marks, which were a median of 2.5%, nine in ten within 6%, four signs in five, and differences to 50%.", "Intensities weren't checked on surfaces. In 21 measured bands of 8 small gases, r²SCAN+rVV10's are a median 18% off, and lie between 0.7 and 1.6 times the measured ones, which are themselves unsure by 10 to 20%.", "On 10 structures, letting one more shell of atoms move moved the bands above 1200 cm⁻¹ by a median of under 0.1% (at most 0.9%), and moved or split the lower ones by a median 0.7% (at most 7.4%). The former's intensities of over 10 km/mol changed by a median of under 1% (at most 87%).", "On 10 structures, a cutoff of 800 eV with finer grids (or on a metal a finer k-mesh and semicore shells) moved the bands above 1200 cm⁻¹ by a median 0.4% (at most 0.9%), and moved or split the lower ones by a median 0.2% (at most 2.1%). The former's intensities of over 10 km/mol changed by a median 3% (at most 25%).", "Wavenumbers are unscaled, and are for this one structure at rest, with its periodic images moving in phase. Overtones, Fermi resonances, line widths, temperature, other conformers and sites, and coupling to groups that are held are all left out."], "before_the_step": {"moving_atoms": "SiCl", "modes_given": "1 of 6", "bands": [{"assignment": "Si–Cl stretch of Cl on Si", "at": "Cl159", "modes": 1, "harmonic_per_cm": {"r²SCAN+rVV10": 549, "rev-vdW-DF2": 528, "PBEsol": 540}, "normal_intensity_km_per_mol": {"r²SCAN+rVV10": 13, "rev-vdW-DF2": 11, "PBEsol": 11}, "in_plane_intensity_km_per_mol": {"PBEsol": 16}, "bond_Å": {"r²SCAN+rVV10": 2.057, "rev-vdW-DF2": 2.074, "PBEsol": 2.062}, "force_constant_eV_per_Å2": 14.9}], "agreement": "rev-vdW-DF2's wavenumbers lie a mean 3.8% below r²SCAN+rVV10's. PBEsol's wavenumbers lie a mean 1.6% below r²SCAN+rVV10's.", "positions_Å": "Si11 8.40 7.69 13.73; Cl159 7.70 7.69 15.66"}, "notes": ["No bands were calculated after the step, where the reacting site has only bare atoms."], "run_times": ["r²SCAN+rVV10 relaxation in VASP, after a rough warm-up in PBEsol (160 atoms): 786 s on 32 vCPUs (AMD EPYC).", "r²SCAN+rVV10 force constants and dipole derivatives by finite differences in VASP, after a rough warm-up in PBEsol (160 atoms): 2,816 s on 32 vCPUs (AMD EPYC).", "r²SCAN+rVV10 forces in two fields along the normal in VASP, after a rough warm-up in PBEsol (160 atoms): 907 s on 32 vCPUs (AMD EPYC).", "rev-vdW-DF2 relaxation in VASP, after a rough warm-up in PBEsol (160 atoms): 1,206 s on 16 vCPUs (AMD EPYC).", "rev-vdW-DF2 force constants and dipole derivatives by finite differences in VASP, after a rough warm-up in PBEsol (160 atoms): 5,216 s on 16 vCPUs (AMD EPYC).", "rev-vdW-DF2 forces in two fields along the normal in VASP, after a rough warm-up in PBEsol (160 atoms): 1,478 s on 16 vCPUs (AMD EPYC).", "PBEsol relaxation in VASP, after a rough warm-up in PBEsol (160 atoms): 569 s on 16 vCPUs (AMD EPYC).", "PBEsol force constants and dipole derivatives by finite differences in VASP, after a rough warm-up in PBEsol (160 atoms): 3,399 s on 16 vCPUs (AMD EPYC).", "PBEsol Born charges by perturbation theory in VASP, after a rough warm-up in PBEsol (160 atoms): 4,121 s on 16 vCPUs (AMD EPYC).", "PBEsol forces in two fields along the normal in VASP, after a rough warm-up in PBEsol (160 atoms): 891 s on 16 vCPUs (AMD EPYC)."]}